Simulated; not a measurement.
{"film": "amorphous In–Zn oxide (In:Zn = 2:1)", "defect": "one added H", "method": "Plane-wave PAW DFT in VASP 6.6.1, with the potentials In_d, Ga_d_GW, Zn, O and H, at 450 eV, in a periodic amorphous cell of about 72 metal atoms, made self-consistent at the one k-point (¼, ¼, ¼). Each run begins with a rough one in PBEsol, which in a charged cell gives a BRMIX warning, as it starts from neutral atoms. Every run is a single point at a structure that r²SCAN relaxed in our DFT code, in a cell that a learned potential had quenched. A defect's structure is a minimum from a search about one site. It needn't be the lowest there, nor its charge the stable one. The cell has one defect for about 100 O, and a uniform background cancels any charge. Its O are matched to the perfect film's by the least movement, which also names any vacant site, and a distance from the defect is from the nearest of that site and its H. r²SCAN and LAK are meta-GGAs, and HSE06 is a screened hybrid. A shift is a core electron's binding energy, as XPS sees it, less its element's mean in the perfect cell. An initial-state shift has no hole, and is that of the depth of r²SCAN's 1s level, for the metals too. A shift with the hole comes from the cost in total energy of taking an electron from one atom's O 1s, In 3d, Ga 2p or Zn 2p shell and out of the cell, while the valence electrons relax, without spin, and the atoms and the other core electrons are held. That cost less the 1s level's depth is set against its mean over eight O, or two atoms of that metal, drawn at random from the perfect cell, and the difference is added to the initial-state shift. A defect's cell is aligned with the perfect one on the levels of the half of the atoms that lie furthest from the defect. The atoms described are any hydroxyl's O, the nearest metal to any H on metal and, where electrons are trapped, the nearby metal or pair of metals whose spheres gain most s electrons in r²SCAN. Beside an H, those must also match the metals that hold the electrons in our DFT code. If that leaves no O or no metal, the most changed one is added, which is that within 4 Å whose 1s level the defect moves most, up or down. In, Ga and Zn count as bonded to O within 2.65, 2.35 and 2.5 Å, and to H within 2.45, 2.2 and 2.25, and H to O within 1.3.", "film's_making": "The film is modelled by 8 cubic, periodic and stoichiometric cells of 168 atoms, with no surface and no hydrogen of their own. A learned potential cooled each from a melt, at 30 K/ps from 1,900 to 700 K, at no pressure. Most compositions were cooled more slowly, but those like this one then tend to crystallise. r²SCAN relaxed the cells to zero pressure, though a cube keeps a shear stress of about 1 GPa, and aged them: it put a vacancy (neutral, and +2) or a proton at each O, or a hydride beside each metal atom, relaxed, undid that and relaxed again, and kept any form that was over 0.04 eV lower with no O–O or metal–metal bond. A wider search can still find lower ones. A sputtered or ALD film isn't made so, and its structure may differ.", "known_errors": "An initial-state shift can have the wrong sign beside a defect: in our first 450 or so defects, r²SCAN's hole added 0.4 to 1.0 eV at a hydroxyl, and took 0.3 to 1.0 eV from a metal with trapped electrons, 0.2 ± 0.1 from a hydride's metal and 0.1 ± 0.2 from an O beside a vacancy. Beside a charged defect that was alone, with no free carriers, the shifts would be roughly 0.2 eV higher for each positive charge and lower for each negative one, which can be 100% of them, and that isn't added. The few drawn atoms leave the zero of the shifts with a hole unsure by about 0.04 eV, or 8% of a shift of 0.5 eV. In five defects' cells, a cutoff of 600 eV or four k-points moved r²SCAN's shifts by at most 0.01 eV, or 2% of their mean size. Between gases, such shifts were within about 5% of those of PySCF with all electrons, though each metal had only two or three gases. No larger cell was tried, and no second code has repeated a film.", "lab_check": "Against hydroxyls' measured O 1s shifts in eight crystalline hydroxides and oxyhydroxides, r²SCAN's were 14% (0.16 eV) off on average, mostly too small, which passes our bar of 25%. LAK's and HSE06's were 12% off. In amorphous InGaZnO₄, ZnGa₂O₄ and ZnAl₂O₄, seven separations of O 1s from a metal's line, less the same in that metal's own oxide, were 92% (0.23 eV) off in r²SCAN, which misses that bar, though the sources themselves scatter by 0.1 to 0.3 eV. The shifts of metal–metal bonds in GaSe and InSe had the right sign and were 33% too small, but are too few for a test. No shift at a vacancy or a hydride was checked.", "series": "XPS shifts: added H atoms in amorphous In–Zn oxide (In:Zn = 2:1)", "cell": {"name": "cell 7, site 147", "atoms_with_no_defect": "In48 Zn24 O96", "side_Å": 13.01, "film's_density_g/cm³": 6.48}, "charge": "−1", "hydrogen_is": "H on metal", "atoms_within_4_Å_of_the_defect_or_described_below,_by_their_numbers_in_this_cell,_xyz_in_Å": "H 168: 0.00 0.00 0.00; In 6: 1.21 -1.06 -1.02; In 12: -1.43 0.14 1.43; O 74: 0.32 0.60 2.62; O 157: 2.71 0.40 -0.11; O 108: -1.65 -1.99 1.07; O 130: -2.79 0.22 -0.32; O 122: -0.70 -1.91 -1.97; O 98: 1.31 0.43 -2.56; Zn 69: -2.32 -1.55 -0.85; O 79: -1.65 2.30 0.91; In 11: 2.26 0.88 1.85; In 8: 1.92 2.10 -1.15; O 87: 1.68 -2.57 0.31; Zn 51: 0.01 -2.88 1.31; In 14: -1.91 2.30 -1.18; O 147: 1.57 2.67 0.94; O 163: 0.14 3.10 -1.72; O 123: -1.51 1.31 -2.94; In 28: -0.41 -0.34 -3.68; In 9: -0.17 3.40 1.88; O 155: 2.82 -1.04 2.62", "about_this_form": ["This form came from a search for H on metal, which usually isn't the lowest at this charge: in r²SCAN a hydroxyl beside a metal–metal bond is often lower."], "atoms": [{"line": "O 1s of atom 108", "is": "the most changed O within 4 Å", "neighbours_(and_how_many_O_each_metal_has)": "Zn at 1.90 Å (4 O), Zn at 2.08 Å (4 O), In at 2.17 Å (5 O), In at 2.47 Å (5 O)", "from_the_defect_Å": 2.8, "in_the_perfect_film": "Zn at 1.95 Å (4 O), In at 2.08 Å (5 O), Zn at 2.17 Å (4 O), In at 2.18 Å (6 O)", "moved_from_there_Å": 1.66, "initial-state_shift_in_r²SCAN_eV": -0.64, "of_which_the_change_from_the_perfect_film_eV": -0.55, "shift_with_the_hole_eV": {"r²SCAN": -0.69, "LAK": -0.74, "HSE06": -0.75}}, {"line": "In 3d of atom 6", "is": "the nearest metal to an H on metal", "neighbours": "O at 2.08, 2.14, 2.20, 2.28 and 2.30 Å; H at 1.91 Å; nearest metal Zn at 2.99 Å", "from_the_defect_Å": 1.91, "in_the_perfect_film": "O at 2.08, 2.11, 2.18, 2.22, 2.25 and 2.37 Å; nearest metal Zn at 2.99 Å", "moved_from_there_Å": 0.06, "initial-state_shift_in_r²SCAN_eV": 0.01, "of_which_the_change_from_the_perfect_film_eV": 0.12, "shift_with_the_hole_eV": {"r²SCAN": -0.14, "LAK": -0.14, "HSE06": -0.15}}], "other_atoms_within_4_Å": {"columns": "the atom (and its neighbours), its distance from the defect in Å, its initial-state shift in r²SCAN, and the change in that from the perfect film, in eV", "rows": ["In 12 (5 O and 1 H, was 5 O) 2.02 -0.21 -0.06", "O 74 (In3) 2.71 0.00 -0.01", "O 157 (In4) 2.74 -0.12 -0.03", "O 130 (In3Zn) 2.81 -0.10 0.00", "O 122 (In3Zn) 2.84 0.21 0.13", "O 98 (In3Zn) 2.91 -0.17 -0.08", "Zn 69 (4 O) 2.91 -0.16 -0.19", "O 79 (In4) 2.98 0.07 -0.20", "In 11 (5 O) 3.05 -0.34 0.02", "In 8 (6 O) 3.07 -0.15 0.03", "O 87 (In3Zn) 3.09 0.25 0.27", "Zn 51 (4 O) 3.16 -0.07 -0.19", "In 14 (6 O) 3.21 0.08 0.01", "O 147 (In3Zn) 3.24 -0.63 0.06", "O 163 (In4) 3.55 -0.09 -0.01", "O 123 (In3Zn) 3.55 -0.04 0.02", "In 28 (6 O) 3.72 0.05 0.11", "In 9 (5 O) 3.89 -0.54 0.02", "O 155 (In3Zn) 3.98 0.10 -0.04"]}, "initial-state_shifts_in_r²SCAN_of_the_cell's_96_O": {"mean_change_from_the_perfect_film_of_the_12_within_4_Å_eV": -0.04, "greatest_eV": {"here": 0.9, "at_the_same_sites_in_the_perfect_film": 0.89}, "number_over_+0.8_eV": {"here": 1, "at_the_same_sites_in_the_perfect_film": 1}}, "rough_addition_to_the_shifts_beside_the_defect_if_it_were_alone,_with_no_background_or_free_carriers,_as_a_point_charge_in_the_film's_calculated_static_permittivity_eV": -0.18, "mean_seconds_for_one_hole_on_16_vCPUs,_with_the_last_two_starting_from_r²SCAN's_orbitals": {"the start in PBEsol": 224, "r²SCAN": 431, "LAK": 402, "HSE06": 1882}, "run_times": ["r²SCAN ground state, with core levels and field gradients, in VASP, 2 runs (168 to 169 atoms): 639 to 647 s each on 16 vCPUs (AMD EPYC, Intel Xeon).", "single points with a core hole in r²SCAN, then LAK, then HSE06, in VASP, 2 runs (169 atoms): 2,563 to 3,317 s each on 16 vCPUs (Intel Xeon).", "LAK ground state, with core levels and field gradients, in VASP (169 atoms): 741 s on 16 vCPUs (Intel Xeon).", "HSE06 ground state, with core levels and field gradients, in VASP (169 atoms): 3,033 s on 16 vCPUs (AMD EPYC)."]}